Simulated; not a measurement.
{"formula": "LiTlBe2Cl6", "space_group": "C2/c", "property": "relaxed structure and formation energy", "method": {"name": "r²SCAN+rVV10", "program": "our DFT code"}, "notes": ["A learned potential took the relaxation's first steps, and DFT finished it. No distortion of lower symmetry was looked for, except any that an order of spins or orbitals brings, so the crystal may be unstable against one.", "The values with spin–orbit coupling rest on a further run, with no atom moved. All the others leave it out. In our tests on six compounds, our DFT code and VASP differed by 0.01 eV per atom on average in the coupling's effect on the formation energy.", "The hull is built from a list of measured and predicted phases of these elements, in the same method. Most of those were relaxed by a learned potential and then loosely by DFT, which in a few left the potential's cell as it was.", "Without spin–orbit coupling, which lowers free atoms of Tl, Pb, Bi and Po, the cohesive energy is too high.", "A label such as Cl1 counts that element's sites, in the structure's order.", "The formation energy is relative to bcc Li, hcp Tl, hcp Be and Cl₂ molecules.", "Our list of phases has no other structure of this formula, so none was compared.", "Without spin–orbit coupling, the gap in r²SCAN+rVV10 of a halide of Tl or Pb is typically about 10% too narrow.", "With spin–orbit coupling a gap in r²SCAN+rVV10 is usually too narrow, so it needn't be nearer the real one than the gap without."], "structure": {"cell": {"a": 12.126, "b": 13.858, "c": 5.761, "beta": 96.99}, "sites": [["Li", "4e", 0, 0.1291, 0.25], ["Tl", "4e", 0, 0.6145, 0.25], ["Be", "8f", 0.2005, 0.0755, 0.7125], ["Cl", "8f", 0.1173, 0.1873, 0.5687], ["Cl", "8f", 0.1378, 0.4121, 0.2632], ["Cl", "8f", 0.1485, 0.0542, 0.0462]], "relaxed_in": "r²SCAN+rVV10", "before_relaxation": {"source": "a calculated one from the Alexandria database", "space_group": "C2/c", "cell": {"a": 12.402, "b": 14.45, "c": 5.841, "beta": 98.01}, "sites": [["Li", "4e", 0, 0.1162, 0.25], ["Tl", "4e", 0, 0.6183, 0.25], ["Be", "8f", 0.2016, 0.0735, 0.7039], ["Cl", "8f", 0.1183, 0.1807, 0.5592], ["Cl", "8f", 0.1391, 0.4147, 0.2627], ["Cl", "8f", 0.1489, 0.05, 0.0302]]}}, "values": {"formation_energy_eV_per_atom": -1.663, "energy_above_hull_meV_per_atom": 52, "cohesive_energy_eV_per_atom": 3.63, "band_gap_eV": 5.01, "gap_is_direct": false, "least_direct_gap_eV": 5.26, "density_g_per_cm3": 3.06, "volume_Å3_per_atom": 24.02, "magnetic_order": "none", "formation_energy_with_spin_orbit_eV_per_atom": -1.644, "band_gap_with_spin_orbit_eV": 4.64, "least_direct_gap_with_spin_orbit_eV": 4.77, "dimensions_of_bonding": 3, "is_polar": false, "nearest_neighbours_Å": {"Be–Cl": 1.96, "Li–Cl": 2.33, "Tl–Cl": 3.24}, "neighbours": {"Li": "4 Cl (2 at 2.33 and 2 at 2.49 Å) [LiCl₄, with angles of 96, 100, 131 and 139°]", "Tl": "8 Cl at 3.24 to 3.45 Å", "Be": "4 Cl at 1.96 to 2.12 Å [BeCl₄ tetrahedron, angles 101 to 115°]", "Cl1": "1 Be at 1.98 Å, 1 Li at 2.33 Å and 1 Tl at 3.32 Å", "Cl2": "1 Be at 1.96 Å and 3 Tl (1 at 3.24, 1 at 3.26 and 1 at 3.45 Å)", "Cl3": "2 Be at 2.10 and 2.12 Å (115° apart) and 1 Li at 2.49 Å"}, "shortest_distances_of_other_pairs_Å": {"Li–Be": 3.46, "Be–Be": 3.56}, "lowest_mixture_of_other_formulas": [{"formula": "TlBeCl3", "space_group": "C2/m", "share_of_atoms": 0.5, "formation_energy_eV_per_atom": -1.55, "structure_is_from": "OQMD"}, {"formula": "Li2BeCl4", "space_group": "Pnma", "share_of_atoms": 0.35, "formation_energy_eV_per_atom": -1.957, "structure_is_from": "the Materials Project"}, {"formula": "BeCl2", "space_group": "I4_1/acd", "share_of_atoms": 0.15, "formation_energy_eV_per_atom": -1.707, "structure_is_from": "the Materials Project"}], "energy_above_that_mixture_meV_per_atom": 52}, "notes_on_the_results": {"notes": ["Through its 4 Cl, Li shares corners with 2 Tl and 6 Be. Through its 8 Cl, Tl shares faces with 2 Tl, edges with 2 Tl, and corners with 2 Li and 8 Be. Through its 4 Cl, Be shares corners with 3 Li, 4 Tl and 2 Be (Be–Cl–Be 115°).", "No moments survive from a start with parallel spins.", "The band gap is indirect, from a point near k = (0.24, 0.98, −0.45) to a point near k = (0.67, 0, 0). The least direct gap lies at the zone-boundary point k = (0.5, 0.5, −0.5). Here k is in the reciprocal axes of the conventional cell."], "on_the_method": {"known_error": "On compounds with a large volume per atom in our tests, it missed measured formation enthalpies by 0.06 eV per atom and volumes by 1.7% on average. Its competing phases and elements may have used any of our builds. Put on one zero, their energies agreed within 0.13 meV per atom in nine of ten, but about one magnetic run in fifty ended in another state."}}, "run_times": {"relaxation_and_ground_state": ["The learned potential PET-MAD, first guess at the structure, which DFT may not use (20 atoms): 11 s on 4 vCPUs (Intel Xeon).", "Our DFT code, r²SCAN+rVV10 single point (20 atoms, 24 k-points, spin-polarised): 8 s on 16 vCPUs (Intel Xeon).", "Our DFT code, r²SCAN+rVV10 single point (20 atoms, 16 k-points): 12 s on 4 vCPUs (Intel Xeon).", "Our DFT code, r²SCAN+rVV10 relaxation, 2 runs (20 atoms): 12 s (90 k-points, 2 steps) and 13 s (24 k-points, 8 steps) on 16 vCPUs (Intel Xeon).", "Our DFT code, r²SCAN+rVV10 single point with band energies, 3 runs (20 atoms, 24 k-points): from 8 s (bands at 34 k-points) to 21 s (bands at 80 k-points) on 16 vCPUs (Intel Xeon), summing to 43 s.", "Our DFT code, r²SCAN+rVV10+SOC single point with band energies, 2 runs (20 atoms, 16 k-points): 12 s (bands at 12 k-points) and 32 s (with a search for the band edges over many further k-points) on 16 vCPUs (Intel Xeon).", "Together these used 34 vCPU-minutes."]}}